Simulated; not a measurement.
{"formula": "KTlSnSe2", "space_group": "C2/m", "property": "Mössbauer parameters", "of": {"nucleus": "119Sn"}, "method": {"name": "r²SCAN+rVV10", "program": "dft", "known_error": "In our tests its isomer shifts missed 27 measured ones by 0.12 mm/s on average, and its splittings were typically a quarter off, and too large for tin(II)."}, "notes": ["The parameters are for atoms at rest. Velocities are for the γ ray of 23.87 keV. The splitting has the sign of eQVzz, for the excited level's tabulated quadrupole moment Q of −132 mb (Stone, IAEA, INDC(NDS)-0833, 2021).", "The isomer shift is against CaSnO₃ or SnO₂, from the density at the nucleus by a straight line that is fitted to the measured shifts of 27 sites. How well it ranks similar crystals hasn't been tested.", "Spin–orbit coupling is left out, which can move the gradients at and beside Tl and Sn. In our tests it moved some heavy elements' by next to nothing, and Bi's in Bi₂Se₃ by over half.", "The remaining notes are on the crystal's structure and ground state.", "Without spin–orbit coupling, a narrow gap in r²SCAN+rVV10 of a compound of Sb, Te, Hg or Tl can be too wide as well as too narrow."], "values": {"sites": {"Sn": {"isomer_shift_mm_per_s": 2.87, "quadrupole_splitting_mm_per_s": 1.4, "Vzz_1e21_V_per_m2": -16.9, "asymmetry": 0.17, "Vzz_axis": "at 37° to its shortest bond (to Se)"}}}, "structure": {"cell": {"a": 15.845, "b": 4.15, "c": 11.903, "beta": 123.32}, "sites": [["K", "4i", 0.2219, 0, 0.1835], ["Tl", "4i", 0.1033, 0, 0.4677], ["Sn", "4i", 0.4537, 0, 0.1122], ["Se", "4i", 0.1176, 0, 0.8129], ["Se", "4i", 0.3578, 0, 0.6802]], "relaxed_in": "r²SCAN+rVV10", "starting_structure": "a calculated one from the Alexandria database"}, "ground_state": {"method": "r²SCAN+rVV10", "program": "dft", "energy_above_hull_meV_per_atom": 52, "magnetic_order": "none"}, "notes_on_the_results": {"notes": ["By Löwdin's projections, Sn's valence shell holds 1.70 s and 2.04 p electrons, of which the p orbital along the axis of Vzz holds 0.83 electrons, and the two across it 0.61 each on average. These counts move charge from anions to cations, so they compare only between sites with like neighbours, and to about 0.03 electron. In our tests such counts followed large changes of a gradient, but not always those of about 10%. In a few test crystals an s electron was worth about +3.6 mm/s of shift, and a p electron −0.4."]}, "run_times": {"this_property": ["r²SCAN+rVV10 single point with electric field gradients (10 atoms, 120 k-points): 17 s on 16 vCPUs (Intel Xeon).", "r²SCAN+rVV10 single point (10 atoms, 120 k-points): 8 s on 16 vCPUs (AMD EPYC).", "Together these used 6.7 vCPU-minutes."]}}